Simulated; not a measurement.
{"formula": "Y2Ti2O7", "space_group": "C2/m", "property": "lattice thermal conductivity", "of": {"temperature_K": 600}, "method": {"name": "the phonons' Boltzmann equation with three-phonon, four-phonon and isotope scattering, and wave-like tunnelling between branches, on forces from r²SCAN", "program": "The DFT code, phono3py 4.13 and FourPhonon 1.3, with our own scripts for the force constants", "known_error": "In our tests near 300 K, some in PBEsol, crystals that were too anharmonic for this method or had imaginary modes came out at 0.3 to 4 times the measured value."}, "notes": ["The crystal is taken as perfectly ordered, and any mixing of its elements on one kind of site, as in a solid solution, would usually lower the conductivity, and greatly if their masses differ widely.", "An element's sites are numbered in the order in which the structure lists them.", "Wavevectors q are in the reciprocal axes of the conventional cell.", "The remaining notes are on the crystal's structure and ground state.", "In a wide-gap oxide of Ti, V, Nb, Ta, Mo or W, the gap in r²SCAN is typically 0 to 15% below the measured edge of absorption, by our tests."], "caution": "Some of these results are doubtful; see the notes after them.", "values": {"conductivity_W_per_m_K": null}, "structure": {"cell": {"a": 6.768, "b": 9.361, "c": 5.218, "beta": 101.17}, "sites": [["Y", "4g", 0, 0.3098, 0], ["Ti", "4i", 0.2449, 0, 0.4027], ["O", "2c", 0, 0, 0.5], ["O", "4i", 0.4219, 0, 0.7226], ["O", "8j", 0.2337, 0.1626, 0.2082]], "relaxed_in": "r²SCAN", "starting_structure": "a calculated one from the Alexandria database"}, "ground_state": {"method": "r²SCAN", "program": "dft", "energy_above_hull_meV_per_atom": 43, "magnetic_order": "none"}, "notes_on_the_results": {"notes": ["The conductivity isn't settled, since at 600 K the calculated widths of its phonons are on average 11.1% of their frequencies, and we trust this perturbation theory only up to 8%. Without four-phonon scattering, whose calculated rates are unsure once they are so high, the mean width would be 6.5%. The fitted force constants give no imaginary phonon.", "The solution itself came to 2.12 W/(m K), as a mean over directions. That and the figures below may be far off, and count as no values. In our tests, crystals that were too anharmonic mostly came out at 0.4 to 0.9 times their measured conductivities, but CuI at 4 times. The force constants were fitted to the forces in 128 randomly displaced supercells, with Born charges found by perturbation theory with r²SCAN.", "By direction, the solution came to 2.39 W/(m K) along a, 1.96 along b and 2.01 along c.", "The heat capacity is 2.59 MJ/(m³ K). In displacements as large as classical thermal motion's, the cubic forces are 21% of the harmonic ones. The strongest bonds set that figure, which says little of a loosely held atom. Over all the modes, most of which carry little heat, the phonons' widths are on average 11.1% of their frequencies, and would be 6.5% without four-phonon scattering. Four-phonon collisions make 31% of the scattering of those that carry the heat.", "Half of the heat is carried by phonons below 68 cm⁻¹, and nine tenths below 451, in a spectrum that reaches 926 and whose widest gap runs from 537 to 589. Half is carried by free paths of over 6.1 nm, in modes that hold 0.86% of the heat capacity. Half is carried by phonons that are faster than 3.2 km/s, and half by those that live longer than 1.7 ps. These medians follow whichever modes still carry the heat, so more scattering can raise them.", "By frequency, in steps of 100 cm⁻¹ from zero, the shares of the heat are 63, 15, 4, 5, 4, 1, 2 and 3%, with 2% above 800. By branch, counted from the lowest at each wavevector, the first 6 carry 24, 24, 17, 2, 2 and 2%, and the other 27 together 28%.", "These are the 8 modes with the largest shares of the heat on this mesh of 770 wavevectors, each with its number of equivalent wavevectors, its frequency, speed and lifetime, and their joint share: branch 1 at q = (0, 1/5, 1/11), ×4, 25 cm⁻¹, 3.4 km/s, 26 ps, 4.6%; branch 2 at q = (0, 1/5, 1/11), ×4, 32 cm⁻¹, 4.1 km/s, 14 ps, 3.6%; branch 3 at q = (0, 0, 1/11), ×2, 40 cm⁻¹, 6.5 km/s, 9.0 ps, 2.7%; branch 2 at q = (0, 0, 1/11), ×2, 21 cm⁻¹, 3.6 km/s, 28 ps, 2.6%; branch 1 at q = (0, 0, 1/11), ×2, 19 cm⁻¹, 3.5 km/s, 30 ps, 2.5%; branch 3 at q = (0, 1/5, 0), ×2, 45 cm⁻¹, 6.0 km/s, 7.1 ps, 2.4%; branch 3 at q = (0, 1/5, 1/11), ×4, 61 cm⁻¹, 6.3 km/s, 3.8 ps, 2.2%; branch 2 at q = (0, 1/5, 0), ×2, 28 cm⁻¹, 4.0 km/s, 13 ps, 1.9%. The modes nearest Γ also stand for the longer waves that the mesh misses, so their shares, and those of the lowest frequencies, depend on the mesh. The four-phonon rates are sampled at random, so the lifetime and share of a mode that is scattered mostly that way can be far off.", "It would be 41% higher without four-phonon scattering, the same with one isotope of each element, and the same by relaxation times, which treat every collision as resisting the flow. Tunnelling between modes gives 34% of it, or 0.71 W/(m K), which is left out of the shares of the heat above. Our own correction for the longest sound waves, which phono3py's mesh samples poorly, gives 8% of the conductivity. In grains of 100 nm, whose walls scatter every phonon, it is 1.89 W/(m K), or 89% as much. Of the heat in those grains, tunnelling aside, half is carried below 84 cm⁻¹ and nine tenths below 485, and the lowest three branches carry 59%. With the bulk crystal's tunnelling, the conductivity within such a grain is 2.26 W/(m K) along a, 1.67 along b and 1.74 along c. Tunnelling isn't calculated again for the mean values without four-phonon scattering, with one isotope of each element and in grains, but is held at 0.71 W/(m K).", "By the fitted force constants, the lowest optical mode at Γ is 106 cm⁻¹, with 63% of its kinetic energy on O (36% on O2 and 21% on O1) and 32% on Ti; and the lowest mode of the waves that double the cell, at q = (1/2, 1/2, 1/2), is 41 cm⁻¹, with 52% of its kinetic energy on Ti, 35% on O (17% on O2 and 16% on O1) and 13% on Y.", "At 600 K its phonons are strongly damped. Heat then also shifts their frequencies, which is left out, and can change the value by a third or more.", "A separate calculation of its harmonic spectrum, by frozen waves, found no imaginary mode at its own wavevectors.", "The remaining notes are on the crystal's structure and ground state.", "The crystal lies 43 meV per atom above another structure of this formula, one built by analogy with a form of Nd₂Ti₂O₇, in space group P2_1.", "Another structure of this formula, a measured one (COD 4030878) in space group Fd-3m, lies 34 meV per atom below the crystal."]}, "run_times": {"this_property": ["Drawing of randomly displaced supercells: 2 s on 4 vCPUs (Intel Xeon).", "r²SCAN single point, 66 runs: from 10 s (33 atoms, 6 k-points) to 24 s (44 atoms, 2×2×2 k-mesh) on 4 vCPUs (AMD EPYC), summing to 19 min.", "r²SCAN single point, 66 runs: from 7 s (55 atoms, 6 k-points) to 24 s (55 atoms, 2×2×2 k-mesh) on 16 vCPUs (AMD EPYC), summing to 12 min.", "r²SCAN DFPT permittivity and Born charges with their ground state (11 atoms, 64 k-points, further k-points of its own for the field's response): 7 s on 16 vCPUs (AMD EPYC).", "phono3py and FourPhonon, phonon Boltzmann transport with three-phonon scattering and randomly sampled four-phonon processes, after a fit of force constants to given forces (11 atoms, 770 three-phonon q-points): 6.4 min on 16 vCPUs (AMD EPYC).", "Together these used 6.2 vCPU-hours."]}}